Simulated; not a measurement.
{"formula": "Sc2AlMoO6", "space_group": "R3", "property": "effective masses", "method": {"name": "r²SCAN+U without spin–orbit coupling or phonons, as the bare bands' conductivity masses, averaged over each edge's carriers at 300 K", "program": "Our DFT code and BoltzTraP2 26.3.1"}, "notes": ["A carrier's mass is the harmonic mean over directions.", "The distance to the next band is the least at one k-point, among the states within 0.1 eV of the edge.", "The masses are averaged over magnetic domains.", "The moments are held in their order, which a real crystal may have lost at 300 K. Another order, even of nearly the same energy, can halve or double a heavy mass.", "These masses can depend strongly on the U, and with the same U two codes differed by a quarter in one of our tests. Real carriers in such a crystal may hop as small polarons, which are left out.", "The remaining notes are on the crystal's structure and ground state.", "In r²SCAN+U, our DFT code puts Mo₂O₃, of which our lists have no measured sample, 0.2 eV per Mo below a mixture of Mo and MoO₂, with the metal at its fitted energy. VASP, whose U acts on other orbitals, puts it 0.1 eV above. So the energy of a reaction in which trivalent Mo changes its valence is unsure by a few tenths of an eV per Mo, which can bear on the energy above the hull.", "The gap in r²SCAN+U may be too narrow, but a U on Mo or W can also open a gap in a crystal that is really a metal.", "r²SCAN+U can choose the wrong magnetic order, or give one to a crystal that really has none."], "caution": "Some of these results are doubtful; see the notes after them.", "structure": {"cell": {"a": 5.21, "c": 13.876}, "sites": [["Sc", "3a", 0, 0, 0], ["Sc", "3a", 0, 0, 0.5], ["Al", "3a", 0, 0, 0.2084], ["Mo", "3a", 0, 0, 0.7087], ["O", "9b", 0.0342, 0.3341, 0.2748], ["O", "9b", 0.0517, 0.6756, 0.782]], "relaxed_in": "r²SCAN+U (U = 2.7 eV on Mo)", "starting_structure": "a calculated one from the Alexandria database"}, "values": {"electron_mass_mₑ": 4.2, "electron_masses_by_direction_mₑ": {"in the ab plane": 3.9, "along c": 5.0}, "electron_density_of_states_mass_mₑ": 6.0, "effective_density_of_conduction_states_at_300_K_per_cm3": 3.7e+20, "distance_to_the_next_conduction_band_of_its_spin_eV": 0.16, "hole_mass_mₑ": 6.5, "hole_masses_by_direction_mₑ": {"in the ab plane": 8.8, "along c": 4.3}, "hole_density_of_states_mass_mₑ": 7.8, "effective_density_of_valence_states_at_300_K_per_cm3": 5.4e+20, "distance_to_the_next_valence_band_of_its_spin_eV": 0.04}, "ground_state": {"method": "r²SCAN+U", "program": "our DFT code", "energy_above_hull_meV_per_atom": 58, "magnetic_order": "antiferromagnetic"}, "notes_on_the_results": {"notes": ["The magnetic cell is twice as large as the crystal's primitive cell. That folds the bands, so the next band can be the same one, brought from another wavevector."], "on_the_method": {"known_error": "We have no test on magnets or on bands as narrow as its electrons' and holes', whose masses depend strongly on the functional and the U, and whose real carriers often hop as small polarons."}}, "run_times": {"this_property": ["Our DFT code, r²SCAN+U single point with band energies, 4 runs (20 atoms, 216 k-points, spin-polarised): from 45 s (bands at 122 k-points) to 1.9 min (bands at 320 k-points) on 16 vCPUs (AMD EPYC), summing to 5.0 min.", "BoltzTraP2, band interpolation and Boltzmann transport (20 atoms, 12 bands, 383 irreducible k-points): 7 s on 4 vCPUs (AMD EPYC).", "Together these used 81 vCPU-minutes."]}}